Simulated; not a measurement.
{"formula": "Rb2Y2Te3S", "space_group": "P3m1", "property": "refractive index and optical absorption", "method": {"name": "r²SCAN+rVV10 by independent particles, moved to HSE06's gap, without excitons, local fields, phonons or spin–orbit coupling", "program": "dft", "known_error": "In our tests on 54 crystals with direct gaps over 1.2 eV, it missed the refractive index measured below the gap by 3% on average, while Abbe numbers were about a quarter too high, and absorption near the edge was often only half the measured."}, "notes": ["If p, d or f levels of Te form a band edge, spin–orbit coupling mixes them, which can brighten a weak or forbidden transition, though not one that parity forbids, and can shrink the spread between polarisations.", "The onsets share the error of HSE06's gap. In our tests on 150 semiconductors to which it gave 1 to 4 eV, HSE06 missed the measured gap by 0.3 eV on average, and was up to about 1 eV too narrow in ionic ones.", "The remaining notes are on the crystal's structure and ground state.", "The gap in r²SCAN+rVV10 is typically 20 to 30% too narrow, by our tests.", "With spin–orbit coupling a gap in r²SCAN+rVV10 is usually too narrow, so it needn't be nearer the real one than the gap without."], "caution": "Some of these results are doubtful; see the notes after them.", "structure": {"cell": {"a": 4.357, "c": 16.576}, "sites": [["Rb", "1a", 0, 0, 0], ["Rb", "1b", "1/3", "2/3", 0.4791], ["Y", "1c", "2/3", "1/3", 0.2178], ["Y", "1c", "2/3", "1/3", 0.7397], ["Te", "1a", 0, 0, 0.3254], ["Te", "1a", 0, 0, 0.6337], ["Te", "1b", "1/3", "2/3", 0.8461], ["S", "1b", "1/3", "2/3", 0.1377]], "relaxed_in": "r²SCAN+rVV10", "starting_structure": "a calculated one from the Open Quantum Materials Database"}, "values": {"refractive_index_at_long_wavelengths": 2.41, "electronic_permittivity": 5.83, "refractive_index_at_589_nm": 2.67, "refractive_index_at_589_nm_by_polarisation": {"across c": 2.75, "along c": 2.51}, "birefringence_at_long_wavelengths": 0.121, "birefringence_at_589_nm": 0.234, "abbe_number": null, "onset_of_direct_absorption_at_1_per_μm_eV": 2.8, "onset_above_band_gap_eV": 0.97, "onset_of_direct_absorption_at_10_per_μm_eV": 2.89, "direct_absorption_at_589_nm_per_μm": 0, "efficiency_of_an_ideal_solar_cell_0.5_μm_thick_by_direct_absorption_percent": 4.4}, "ground_state": {"method": "r²SCAN+rVV10", "program": "dft", "energy_above_hull_meV_per_atom": 33, "magnetic_order": "none"}, "notes_on_the_results": {"notes": ["Every transition is moved up by 0.42 eV, which makes the least direct gap 2.70 eV, as in HSE06. The band gap in HSE06 is 1.83 eV, and without phonons nothing is absorbed between the two.", "The transition across r²SCAN+rVV10's least direct gap, at Γ, is weak: its Kane energy 2|p|²/m is 0.21 eV, as a mean over polarisations (0.31 across c and 0.00 along c). That is summed over the 2 transitions within about 0.03 eV of the lowest. The first transition at that point whose mean Kane energy is 1 eV or more lies 0.28 eV higher.", "Some polarisation reaches 1 per μm at 2.79 eV, and at 3.05 eV all of them do, a spread of 0.26 eV. By axis, it is first reached at 2.79 eV across c and 3.05 eV along c.", "Up to 10 eV, the mean ε₂, smoothed by 0.1 eV, has peaks of 7.9 at 3.3 eV, 8.0 at 5.5 eV, 8.5 at 6.2 eV and 6.3 at 7.5 eV.", "The mean index rises by 0.3164 from 656 to 486 nm, for an Abbe number of 5.3, which doesn't count, since the crystal absorbs at or near those wavelengths.", "Sunlight (AM1.5G) offers 18.8 mA/cm² above the band gap of 1.83 eV, of which a film 500 nm thick on a mirror, with no reflection at its front, absorbs 3.2 by direct transitions. With only the radiative loss of a perfect absorber with that gap, a film's efficiency would be 4.4%. With so indirect a gap a real film also absorbs with a phonon's help, as silicon does, and could be far more efficient.", "Spin–orbit coupling, which is left out, narrows the least direct gap by 0.32 eV, and may move the onsets by as much. A solar cell's efficiency could be far from this one."]}, "run_times": {"this_property": ["HSE06 single point with band energies (8 atoms, 72 k-points, bands at 1 k-point): 27 s on 16 vCPUs (Intel Xeon).", "r²SCAN+rVV10 single point with independent-particle optics (8 atoms, 98 k-points, 105 bands, k·p interpolation between the k-points): 68 s on 4 vCPUs (Intel Xeon).", "r²SCAN+rVV10 single point with independent-particle optics (8 atoms, 98 k-points, 1 k-point for the optics, 27 empty bands): 48 s on 4 vCPUs (Intel Xeon).", "Together these used 15 vCPU-minutes."]}}